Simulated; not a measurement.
{"formula": "EuSc(BO3)2", "space_group": "R-3", "property": "band gap", "method": {"name": "HSE06, without phonons or spin–orbit coupling", "program": "dft", "known_error": "We have no test on trivalent europium, whose empty 4f level may set the gap, and in our tests on three chalcogenides of divalent europium, whose gaps start from 4f levels, HSE06 was 1 to 1.5 eV narrower than the measured gap."}, "notes": ["The least direct gap is taken within one spin.", "HSE06 with spin–orbit coupling isn't set up here for magnets.", "Spin–orbit coupling, which is left out, splits a partly filled f shell, and may change this gap markedly.", "Coordinates of k are in the reciprocal axes of the conventional cell.", "The remaining notes are on the crystal's structure and ground state.", "r²SCAN puts Eu's filled 4f levels too high, which narrows the gap of a compound of divalent Eu or closes it, and its volume can be 5% too small. It also binds trivalent Eu too weakly, by about 0.6 eV for each Eu atom beyond its usual error, in our test against measurement.", "r²SCAN can choose the wrong magnetic order, or give one to a crystal that really has none."], "caution": "The crystal's structure or ground state is in some doubt; see the notes after the results.", "values": {"band_gap_eV": 2.96, "gap_type": "indirect", "valence_top_at": "zone-boundary point k = (0, 0.5, 1)", "conduction_bottom_at": "zone-boundary point k = (0.5, 0, 0.5)", "least_direct_gap_eV": 3.03, "least_direct_gap_at": "zone-boundary point k = (0, 0.5, 1)", "band_gap_with_spin_orbit_eV": null}, "structure": {"cell": {"a": 4.906, "c": 16.209}, "sites": [["Eu", "3a", 0, 0, 0], ["Sc", "3b", 0, 0, 0.5], ["B", "6c", 0, 0, 0.2434], ["O", "18f", 0.0278, 0.2933, 0.2449]], "relaxed_in": "r²SCAN", "starting_structure": "a calculated one, made by putting other elements into a structure from the Materials Project or the Crystallography Open Database and relaxing it with the learned potential PET-OMat"}, "ground_state": {"method": "r²SCAN", "program": "dft", "energy_above_hull_meV_per_atom": 22, "band_gap_eV": 0.32, "magnetic_order": "ferromagnetic", "kind_of_order_is_decided_in_this_method": false}, "notes_on_the_results": {"notes": ["Both edges belong to the majority spin.", "The remaining notes are on the crystal's structure and ground state.", "Its Eu has a moment of about 6 μB, which marks it as trivalent, or nearly so. The real trivalent ion has no moment in its ground state, since its orbital moment, which is left out here, cancels its spin. r²SCAN also puts its one empty majority-spin 4f level at or just above the Fermi level, which closes any real gap or makes it far too narrow.", "The magnetic order is undecided, since the lowest states are too close to rank with confidence.", "A distortion to a lower symmetry strains the crystal by up to 0.9% and shifts atoms by up to 0.02 Å, which is averaged out in the structure that is given."]}, "run_times": {"this_property": ["HSE06 single point with band energies (10 atoms, 80 k-points, bands at 8 k-points, spin-polarised): 46 s on 16 vCPUs (Intel Xeon)."]}}